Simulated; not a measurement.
{"formula": "SnSe", "space_group": "Pnma", "property": "the gap in a hybrid made for molecules, with unscreened exchange at long range", "method": {"name": "a long-range corrected hybrid, starting from the crystal as relaxed in r²SCAN+rVV10", "program": "dft", "settings": {"hybrid": "CAM-B3LYP"}, "run_in": "CAM-B3LYP", "as_run": ["The DFT code calculated the crystal as relaxed in r²SCAN+rVV10, with no atom moved, in CAM-B3LYP, which has 19% exact exchange at short range and 65% at long range, with parameters fitted to molecules."], "in_general": "CAM-B3LYP (Yanai et al., 2004) and LC-ωPBE (Vydrov and Scuseria, 2006) lack a crystal's screening. Spin–orbit coupling and zero-point motion are left out. Allowing for those, in our tests CAM-B3LYP's gaps were 1 to 3 eV too wide in semiconductors and main-group oxides, and LC-ωPBE's 4 to 5, reaching 5 and 7 with partly filled d shells. CAM-B3LYP was within about 1 eV in alkali halides and alkaline-earth fluorides. The DFT code gives the levels and the moments. Our own scripts find the band edges, taking levels between the k-mesh's points from a like hybrid of shorter range."}, "notes": ["The DFT code calculated the crystal as relaxed in r²SCAN+rVV10, with no atom moved, in CAM-B3LYP, which has 19% exact exchange at short range and 65% at long range, with parameters fitted to molecules."], "values": {"band_gap_by_CAM-B3LYP_in_eV": 3.31}, "structure": {"cell": {"a": 11.528, "b": 4.121, "c": 4.576}, "sites": [["Sn", "4c", 0.1179, 0.25, 0.1161], ["Se", "4c", 0.3536, 0.25, 0.0145]], "relaxed_in": "r²SCAN+rVV10", "starting_structure": "a calculated one from the Materials Project"}, "notes_on_the_results": {"notes": ["Band gap (CAM-B3LYP): 3.31 eV, indirect, from a point near k = (0, 0, 0.33) to a point near k = (0, 0.33, 0). The least direct gap is 3.68 eV, at a point near k = (0, 0.32, 0). r²SCAN+rVV10's own gap is 0.87 eV, and its least direct gap is 1.13 eV. Here k is in the reciprocal axes of the conventional cell."]}, "run_times": {"this_calculation": ["CAM-B3LYP single point (8 atoms, 72 k-points): 57 s on 16 vCPUs (Intel Xeon).", "The DFT code, double-range-separated hybrid single point with band energies (8 atoms, 72 k-points, bands at 7 k-points): 6.1 min on 16 vCPUs (Intel Xeon).", "Together these used 1.9 vCPU-hours."]}}